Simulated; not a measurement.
{"material": "amorphous SiO₂/largely crystalline HfO₂ with an oxide layer of 75% Na and 25% Ta", "family": "dipole layers between amorphous silica and largely crystalline hafnia", "design": {"dopant": "Na", "codopant": "Ta", "share": 25}, "added_cations_1e14_per_cm2": {"Na": 5.44, "Ta": 1.81}, "method": "Learned potentials made this structure. NEP89 quenched the two films, and PET-MAD relaxed them, and then, with every mass set to 25 u, melted the middle of the stack at 5000 K, held it at 3200 K for 4.5 ps, cooled it to 1400 K in 9 ps and then to 100 K, and relaxed it. r²SCAN at 500 eV (PAW, Γ point, dipole correction) then relaxed it for up to 12 steps, towards 0.12 eV/Å. Atoms tagged 0 stayed where the potentials put them, and those tagged 2 moved as one body. The undoped stacks' and crystalline oxides' values were calculated beforehand in the DFT code, with the same PAW files. A threshold shift is the vacuum step of a blank, which is the same stack with a layer of HfO₂, less this stack's.", "check_against_measurements": "This method missed its check: for six elements, differences between mean shifts were 0.32 V off, where 0.25 was allowed and predicting no change gives 0.44. That supports a large change's direction, and not its size. The other quantities are unchecked. No measured shift was compared for Na.", "limits": "There is no silicon channel, gate metal or fixed charge, and the layer was put at the interface by hand. The potentials have no explicit long-range electrostatics. PET-MAD's energies favour large dipoles more than r²SCAN's do, so it probably exaggerates differences between layers. The slab's free faces can set its gap. The melt's height is fixed by an assumed volume for each oxide, which the added thickness mostly repeats.", "note": "This is one small glass. Its step scatters from glass to glass by 0.6 to 1.2 V, depending on the layer, so only the mean of many is a prediction. A state's shares are as the DFT code divides it among the atoms, and another division would give other shares.", "zero_of_the_shifts": "The blank only adds HfO₂ to HfO₂, which should shift nothing, yet its vacuum step lies 0.26 ± 0.05 V from that of the stack with no layer, for an unknown cause. So the zero of these shifts is unsure by about that much, and those from the blank were mostly more negative than the measured ones.", "threshold_shift_of_all_cells_V": {"mean": -1.334, "standard_error": 0.088, "cells": 127, "mean_from_the_stack_with_no_layer": -1.066}, "r2SCAN": {"vacuum_step_hafnia_less_silica_eV": 0.849, "slab_gap_eV": 3.402, "highest_filled_state_shares": {"O": 0.95, "Si": 0.0, "Hf": 0.04, "Ta": 0.0, "Na": 0.0}, "lowest_empty_state_shares": {"O": 0.69, "Si": 0.27, "Hf": 0.0, "Ta": 0.0, "Na": 0.04}, "threshold_shift_V": -2.187, "largest_force_left_eV_per_angstrom": 0.068, "dopants": {"Na": {"effective_coordination_number": 4.06, "oxygen_bond_angstrom": 2.332, "share_of_its_oxygens_on_Si": 0.58, "share_of_its_oxygens_on_Hf": 0.54}, "Ta": {"effective_coordination_number": 5.25, "oxygen_bond_angstrom": 1.982, "share_of_its_oxygens_on_Si": 0.46, "share_of_its_oxygens_on_Hf": 0.62}}, "Si_O_Si_bridges": 42, "oxygens_on_one_Si": 11, "O_O_bonds": 0}, "structure_from_the_learned_potentials": {"cell_angstrom": [10.5, 10.5, 29.0], "elements": "O Si O O O O Si O O O Si O O O Si O O Si O Si O Si O O O Si O Si Si O Si Si O O O O Si O O O O O Si O O O O O Si Si Si Si O O O O O O O O Si O O Si Si Si O O Si O Si O Hf O O O Hf Hf Hf O O O Hf Hf O O O Hf Hf O O Hf O O O O Hf O O Hf Hf Hf O O O O O O Hf O Hf O O O O O Hf O Hf Hf O Hf O Hf O O O O O O Hf O Hf O O O O O Hf Hf O O O O O Ta O Na O O Na Ta Na Na O O O Na Na O", "tags": "1010111101100101101110101000101111011100001000010010101001000001011011002222222111221221121211111221122211222111212121212121212122112212121112111111111111111111", "positions_angstrom": [[1.021, 4.539, 14.806], [9.276, 6.598, 9.036], [2.891, 8.181, 12.085], [2.996, 5.014, 5.319], [0.946, 2.283, 11.187], [0.163, 8.726, 12.074], [3.925, 7.192, 12.873], [1.922, 9.944, 13.893], [1.563, 6.036, 7.05], [8.797, 6.167, 10.48], [1.713, 9.281, 12.456], [9.256, 2.443, 7.603], [2.486, 1.594, 9.043], [9.774, 0.504, 12.678], [8.118, 1.306, 7.492], [8.694, 10.208, 10.558], [7.786, 6.58, 14.072], [5.619, 5.34, 8.59], [4.096, 1.117, 11.108], [3.068, 0.304, 10.249], [10.438, 7.118, 14.469], [3.418, 9.474, 7.573], [5.102, 1.255, 13.685], [8.483, 7.932, 8.518], [10.085, 2.643, 16.105], [4.455, 5.193, 6.022], [5.246, 6.572, 5.659], [1.819, 4.564, 6.386], [0.577, 2.93, 14.89], [4.248, 5.209, 7.68], [5.209, 1.682, 12.201], [1.68, 2.966, 9.947], [3.836, 5.71, 12.168], [2.908, 3.913, 10.388], [0.328, 7.123, 8.982], [8.039, 8.732, 12.555], [10.095, 1.985, 12.103], [5.067, 3.332, 11.916], [0.644, 3.569, 8.89], [4.739, 2.2, 7.736], [10.146, 8.079, 6.608], [4.772, 8.794, 6.997], [9.278, 9.601, 11.981], [6.522, 4.073, 8.071], [7.016, 1.912, 6.458], [3.622, 9.763, 9.176], [6.17, 6.789, 8.118], [6.601, 1.213, 11.453], [5.922, 2.996, 6.98], [5.887, 7.631, 6.744], [7.84, 1.094, 10.458], [8.675, 8.676, 7.092], [5.503, 7.69, 12.898], [8.685, 10.321, 7.141], [8.867, 2.312, 11.019], [0.257, 4.085, 6.283], [2.465, 3.141, 6.908], [1.86, 10.288, 11.123], [2.119, 8.528, 7.426], [7.323, 1.287, 8.907], [10.026, 3.853, 7.737], [3.101, 0.407, 6.84], [5.366, 3.873, 5.72], [6.992, 7.912, 13.563], [0.922, 7.451, 7.489], [0.54, 5.988, 15.397], [7.072, 8.709, 14.974], [9.201, 5.213, 8.137], [4.231, 4.505, 11.198], [5.318, 5.162, 10.147], [3.167, 1.871, 7.588], [7.318, 8.254, 6.254], [9.665, 2.36, 22.152], [8.31, 9.364, 23.612], [3.06, 5.86, 23.622], [8.31, 5.859, 23.613], [9.678, 5.859, 22.145], [7.008, 4.107, 23.251], [9.678, 9.361, 22.143], [6.887, 5.976, 19.577], [4.115, 2.31, 20.008], [4.05, 9.451, 20.059], [1.763, 7.61, 23.252], [7.015, 7.61, 23.243], [9.407, 5.756, 20.038], [8.252, 0.624, 21.662], [5.86, 2.362, 23.68], [0.046, 2.352, 18.222], [8.178, 7.663, 19.481], [3.002, 4.102, 21.671], [4.016, 7.618, 18.065], [1.755, 0.612, 23.259], [1.316, 4.033, 17.972], [1.777, 8.921, 16.613], [4.18, 5.816, 19.976], [9.952, 7.586, 18.318], [2.497, 0.149, 15.824], [0.608, 2.36, 23.681], [5.531, 4.108, 21.867], [5.411, 2.341, 18.403], [2.693, 4.082, 19.533], [4.426, 5.86, 22.149], [0.282, 4.108, 21.869], [5.87, 5.865, 23.672], [1.33, 0.727, 17.543], [9.259, 4.04, 18.174], [3.014, 7.612, 21.667], [5.53, 0.614, 21.867], [4.413, 2.361, 22.158], [1.595, 2.253, 19.674], [2.785, 0.603, 19.414], [1.683, 6.01, 19.541], [5.871, 9.359, 23.673], [6.99, 9.228, 19.448], [5.54, 7.612, 21.855], [6.63, 0.908, 17.806], [7.008, 0.613, 23.25], [9.374, 2.352, 20.003], [4.425, 9.362, 22.151], [0.071, 9.521, 17.969], [3.051, 2.363, 23.64], [2.849, 7.745, 19.67], [8.252, 4.101, 21.663], [7.9, 4.103, 19.615], [0.618, 5.864, 23.676], [1.62, 9.311, 19.357], [3.059, 9.363, 23.623], [1.917, 2.032, 15.043], [0.282, 0.614, 21.868], [3.0, 0.624, 21.672], [5.322, 5.739, 18.207], [7.494, 7.2, 17.333], [1.757, 4.107, 23.258], [8.302, 2.362, 23.631], [4.679, 6.158, 16.298], [0.292, 7.611, 21.858], [9.679, 5.798, 16.348], [8.265, 7.612, 21.658], [7.919, 0.551, 19.486], [0.063, 5.65, 18.34], [9.446, 9.428, 19.969], [0.618, 9.357, 23.674], [4.058, 4.065, 18.05], [4.12, 9.322, 15.792], [6.801, 2.362, 19.898], [8.546, 7.545, 15.819], [1.729, 6.355, 16.477], [5.349, 9.503, 18.015], [3.273, 7.056, 14.322], [9.454, 9.065, 16.237], [7.608, 4.383, 10.886], [3.355, 7.598, 16.168], [6.152, 0.215, 15.369], [9.673, 6.603, 12.46], [6.541, 4.038, 17.899], [10.246, 2.881, 13.419], [3.87, 0.952, 17.705], [3.037, 4.27, 16.026], [8.196, 3.963, 16.211], [9.347, 0.646, 18.06]]}, "structure_after_r2SCAN": {"cell_angstrom": [10.5, 10.5, 29.0], "elements": "O Si O O O O Si O O O Si O O O Si O O Si O Si O Si O O O Si O Si Si O Si Si O O O O Si O O O O O Si O O O O O Si Si Si Si O O O O O O O O Si O O Si Si Si O O Si O Si O Hf O O O Hf Hf Hf O O O Hf Hf O O O Hf Hf O O Hf O O O O Hf O O Hf Hf Hf O O O O O O Hf O Hf O O O O O Hf O Hf Hf O Hf O Hf O O O O O O Hf O Hf O O O O O Hf Hf O O O O O Ta O Na O O Na Ta Na Na O O O Na Na O", "tags": "1010111101100101101110101000101111011100001000010010101001000001011011002222222111221221121211111221122211222111212121212121212122112212121112111111111111111111", "positions_angstrom": [[0.795, 4.609, 14.558], [9.276, 6.598, 9.036], [2.8, 8.253, 11.825], [2.996, 5.014, 5.319], [0.908, 2.295, 11.175], [0.059, 8.733, 11.904], [3.758, 7.239, 12.679], [1.797, 10.002, 13.676], [1.563, 6.036, 7.05], [8.755, 6.161, 10.458], [1.594, 9.308, 12.275], [9.256, 2.443, 7.603], [2.486, 1.594, 9.043], [9.686, 0.512, 12.593], [8.118, 1.306, 7.492], [8.604, 10.219, 10.488], [7.619, 6.526, 13.833], [5.619, 5.34, 8.59], [4.031, 1.103, 11.134], [3.035, 0.306, 10.227], [10.248, 7.251, 14.339], [3.418, 9.474, 7.573], [5.06, 1.374, 13.686], [8.483, 7.932, 8.518], [9.75, 2.703, 15.847], [4.455, 5.193, 6.022], [5.246, 6.572, 5.659], [1.819, 4.564, 6.386], [0.317, 3.016, 14.714], [4.248, 5.209, 7.68], [5.154, 1.726, 12.187], [1.658, 2.949, 9.944], [3.667, 5.729, 12.034], [2.904, 3.889, 10.305], [0.328, 7.123, 8.982], [7.92, 8.738, 12.432], [10.002, 1.99, 12.008], [5.007, 3.371, 11.89], [0.644, 3.569, 8.89], [4.739, 2.2, 7.736], [10.146, 8.079, 6.608], [4.772, 8.794, 6.997], [9.176, 9.604, 11.904], [6.522, 4.073, 8.071], [7.016, 1.912, 6.458], [3.622, 9.763, 9.176], [6.17, 6.789, 8.118], [6.539, 1.257, 11.434], [5.922, 2.996, 6.98], [5.887, 7.631, 6.744], [7.782, 1.119, 10.448], [8.675, 8.676, 7.092], [5.347, 7.681, 12.677], [8.685, 10.321, 7.141], [8.814, 2.332, 10.914], [0.257, 4.085, 6.283], [2.465, 3.141, 6.908], [1.721, 10.335, 10.952], [2.119, 8.528, 7.426], [7.323, 1.287, 8.907], [10.026, 3.853, 7.737], [3.101, 0.407, 6.84], [5.366, 3.873, 5.72], [6.834, 7.871, 13.371], [0.922, 7.451, 7.489], [0.284, 6.033, 15.19], [6.818, 8.638, 14.778], [9.201, 5.213, 8.137], [4.176, 4.521, 11.138], [5.299, 5.189, 10.139], [3.167, 1.871, 7.588], [7.318, 8.254, 6.254], [9.162, 2.371, 21.821], [7.807, 9.375, 23.282], [2.556, 5.871, 23.291], [7.806, 5.87, 23.283], [9.174, 5.87, 21.814], [6.505, 4.118, 22.92], [9.174, 9.372, 21.812], [6.403, 5.974, 19.276], [3.636, 2.314, 19.668], [3.568, 9.481, 19.724], [1.26, 7.62, 22.921], [6.512, 7.621, 22.912], [8.926, 5.83, 19.698], [7.748, 0.635, 21.331], [5.357, 2.373, 23.349], [-0.403, 2.382, 17.956], [7.68, 7.668, 19.139], [2.498, 4.113, 21.34], [3.655, 7.603, 17.804], [1.252, 0.623, 22.928], [0.86, 4.06, 17.701], [1.481, 8.968, 16.38], [3.689, 5.797, 19.654], [9.443, 7.592, 17.78], [2.222, 0.225, 15.691], [0.104, 2.371, 23.351], [5.027, 4.118, 21.536], [4.959, 2.356, 18.08], [2.25, 4.106, 19.212], [3.922, 5.871, 21.819], [-0.222, 4.118, 21.538], [5.366, 5.876, 23.341], [0.889, 0.746, 17.301], [8.804, 4.067, 17.872], [2.511, 7.623, 21.337], [5.026, 0.625, 21.536], [3.91, 2.372, 21.828], [1.118, 2.277, 19.4], [2.298, 0.62, 19.139], [1.205, 6.054, 19.245], [5.368, 9.37, 23.342], [6.521, 9.242, 19.16], [5.037, 7.623, 21.525], [6.172, 0.903, 17.508], [6.505, 0.624, 22.92], [8.875, 2.373, 19.687], [3.922, 9.373, 21.82], [-0.382, 9.572, 17.68], [2.548, 2.374, 23.309], [2.387, 7.758, 19.35], [7.749, 4.112, 21.332], [7.424, 4.106, 19.292], [0.115, 5.874, 23.345], [1.14, 9.307, 19.076], [2.556, 9.374, 23.293], [1.648, 2.11, 14.852], [-0.222, 0.625, 21.537], [2.497, 0.635, 21.342], [4.876, 5.732, 17.899], [7.079, 7.189, 17.062], [1.254, 4.118, 22.927], [7.799, 2.373, 23.3], [4.352, 6.188, 15.986], [-0.211, 7.622, 21.528], [9.376, 5.731, 16.019], [7.762, 7.623, 21.327], [7.446, 0.569, 19.17], [-0.384, 5.66, 18.055], [8.987, 9.392, 19.591], [0.114, 9.368, 23.344], [3.608, 4.068, 17.708], [3.838, 9.362, 15.584], [6.312, 2.374, 19.581], [8.321, 7.57, 15.688], [1.44, 6.388, 16.286], [4.884, 9.527, 17.767], [2.978, 7.131, 14.06], [9.102, 9.212, 15.902], [7.514, 4.634, 11.449], [3.034, 7.666, 15.919], [5.994, 0.15, 15.282], [9.657, 6.661, 12.363], [6.102, 4.028, 17.567], [9.996, 2.971, 13.249], [3.407, 0.959, 17.376], [2.884, 4.335, 15.568], [7.802, 3.991, 15.879], [8.89, 0.686, 17.758]]}, "run_times": ["melt and quench of 2 cells with the learned potential PET-MAD, 64 runs (160 atoms): 1,994 to 6,026 s each on 4 vCPUs (AMD EPYC, Intel Xeon).", "r²SCAN relaxation, 127 runs (160 atoms): 106 to 1,113 s each on 16 vCPUs (AMD EPYC, Intel Xeon).", "HSE06 single point, 4 runs (160 atoms): 590 to 739 s each on 16 vCPUs (AMD EPYC, Intel Xeon)."]}